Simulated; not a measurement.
{"formula": "CsCuUSe3", "space_group": "Cmcm", "property": "refractive index and optical absorption", "method": {"name": "r²SCAN+rVV10 by independent particles, moved to HSE06's gap, without excitons, local fields, phonons or spin–orbit coupling", "program": "dft", "known_error": "We have no test on magnets, and in our tests on 54 other crystals with direct gaps over 1.2 eV, it missed the refractive index measured below the gap by 3% on average."}, "notes": ["Spin–orbit coupling, which is left out, splits a partly filled f shell, and may change the gap and this spectrum markedly.", "The onsets share the error of HSE06's gap. We have no test on such magnets, and in our tests on four magnetic dioxides of actinides HSE06 missed the measured gap by 0.3 eV on average.", "Coordinates of k are in the reciprocal axes of the conventional cell.", "The remaining notes are on the crystal's structure and ground state.", "A partly filled 5f shell has several states in r²SCAN, and a calculation can end in one that is up to 0.1 eV per atom above the lowest, with another gap and another ranking of the magnetic orders.", "The ground state's moments on uranium are the spins alone, without the orbital moments that spin–orbit coupling brings. The real moments on uranium, and their order, may be quite different, or they may vanish.", "r²SCAN puts the filled 5f levels of uranium too high and the empty ones too low, so the real gap may be much wider than r²SCAN's.", "With spin–orbit coupling a gap in r²SCAN+rVV10 is usually too narrow, so it needn't be nearer the real one than the gap without.", "r²SCAN+rVV10 can choose the wrong magnetic order, or give one to a crystal that really has none."], "caution": "The crystal's structure or ground state is in some doubt; see the notes after the results.", "values": {"refractive_index_at_long_wavelengths": 2.4, "electronic_permittivity": 5.74, "refractive_index_at_589_nm": 2.64, "refractive_index_at_589_nm_by_polarisation": {"along a": 2.69, "along b": 2.3, "along c": 2.9}, "birefringence_at_long_wavelengths": 0.33, "birefringence_at_589_nm": 0.6, "abbe_number": null, "onset_of_direct_absorption_at_1_per_μm_eV": 2.34, "onset_above_band_gap_eV": 0.24, "onset_of_direct_absorption_at_10_per_μm_eV": 2.46, "direct_absorption_at_589_nm_per_μm": 0, "efficiency_of_an_ideal_solar_cell_0.5_μm_thick_by_direct_absorption_percent": 14.0}, "structure": {"cell": {"a": 4.11, "b": 15.735, "c": 10.737}, "sites": [["Cs", "4c", 0, 0.259, 0.25], ["Cu", "4c", 0, 0.5358, 0.25], ["U", "4a", 0, 0, 0], ["Se", "4c", 0, 0.9456, 0.25], ["Se", "8f", 0, 0.3808, 0.5603]], "relaxed_in": "r²SCAN+rVV10", "starting_structure": "a measured one from the Crystallography Open Database"}, "ground_state": {"method": "r²SCAN+rVV10", "program": "dft", "energy_above_hull_meV_per_atom": 0, "magnetic_order": "ferromagnetic", "kind_of_order_is_decided_in_this_method": false}, "notes_on_the_results": {"notes": ["Every transition is moved up by 1.60 eV, which makes the least direct gap 2.22 eV, as in HSE06. The band gap in HSE06 is 2.10 eV, and without phonons nothing is absorbed between the two.", "The transition across r²SCAN+rVV10's least direct gap, at a point near k = (0.26, 0, 0), is forbidden or nearly so: its Kane energy 2|p|²/m is under 0.01 eV. The first transition at that point whose mean Kane energy is 1 eV or more lies 2.43 eV higher.", "Some polarisation reaches 1 per μm at 2.33 eV, and at 2.45 eV all of them do, a spread of 0.12 eV. By axis, it is first reached at 2.37 eV along a, 2.45 eV along b and 2.33 eV along c.", "Up to 9 eV, the mean ε₂, smoothed, has peaks of 2.4 at 2.6 eV and 6.0 at 5.9 eV.", "The mean index rises by 0.1408 from 656 to 486 nm, for an Abbe number of 11.7, which doesn't count, since the crystal absorbs at or near those wavelengths.", "Sunlight (AM1.5G) offers 12.4 mA/cm² above the band gap of 2.10 eV, of which a film 500 nm thick on a mirror, with no reflection at its front, absorbs 8.5 by direct transitions. With only the radiative loss of a perfect absorber with that gap, a film's efficiency would be 14.0%. That is as uncertain as the absorption near the edge.", "The shift exceeds the gap that it corrects, so the strength of the absorption near the edge is uncertain. Where that absorption is strong, the index is uncertain too, even at long wavelengths. In a magnet one shift for all transitions is crude, and those within an ion's own shell, which colour many such crystals, are missing. With uranium, spin–orbit coupling could lower the edge by anything from almost nothing to about 1.2 eV, depending on which states form it. If p, d or f levels of uranium form a band edge, spin–orbit coupling mixes them, which can brighten a weak or forbidden transition, though not one that parity forbids, and can shrink the spread between polarisations. r²SCAN+rVV10 misplaces the f levels of uranium, so the transitions from or to them are unreliable.", "The remaining notes are on the crystal's structure and ground state.", "The magnetic order is undecided, since the lowest states are too close to rank with confidence."]}, "run_times": {"this_property": ["HSE06 single point with band energies, 2 runs (12 atoms, 24 k-points, bands at 5 k-points, spin-polarised): 14 to 17 min each on 16 vCPUs (AMD EPYC).", "PBEsol+U single point, 2 runs (12 atoms, 10 k-points, spin-polarised): 12 s to 3.4 min each on 4 vCPUs (AMD EPYC).", "PBEsol+U search for the lowest filling of the orbitals (12 atoms, 10 k-points, spin-polarised, light settings): 4.6 min on 4 vCPUs (AMD EPYC).", "r²SCAN+rVV10 single point with independent-particle optics, 2 runs (12 atoms, 120 k-points, spin-polarised): 5.0 min (1 k-point for the optics, 44 empty bands) and 11 min (86 empty bands) on 16 vCPUs (AMD EPYC).", "Together these used 13 vCPU-hours."]}}